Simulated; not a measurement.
{"material": "amorphous Al₃₄Nb₁₁Te₅₅ oxide", "family": "optical oxide films and glasses", "design": {"base": "Te", "second": "Nb", "second_percent": 11, "third": "Al", "third_percent": 34, "fourth": null, "fourth_percent": 0}, "nominal_atomic_percent": {"Al": 11.79, "Nb": 3.81, "O": 65.34, "Te": 19.06}, "method": "One cell of this glass, which learned potentials quenched from the melt and DFT then relaxed. One cell's values scatter about the glass's. Springs kept the hot anions from pairing. So fast a quench leaves more disorder than a real glass has, and the composition may really crystallise or unmix. VASP then calculated the cells in r²SCAN+rVV10 at one k-point, without spin. A cell counts as relaxed if no force is over 0.15 eV/Å. A learned potential proposes how the ions follow a strain or a field, and directions in which it slides are pinned. That can leave one cell's modulus a fifth too high. The moduli are Voigt's averages, an upper bound. Neighbours are counted within 1.32 times the cation's usual distance to its three nearest anions, and their means are over the cations. The mean bond length averages each kind of bond's median. The formation energy is from the elements' crystals and molecules, whose runs had their own cutoff and k-meshes, with no correction. The electrons' responses are plain r²SCAN's. The spectrum is of independent electrons on a finer mesh, with the empty bands raised by HSE06's shift. Tauc's line is fitted where α is 30,000 to 200,000 per cm, and no gap is given where it ends well below the cells' lowest transitions. The index is at 633 nm, from ε∞ in a finite field, with that spectrum's dispersion.", "check_against_measurements": {"summary": "Against measurements on dense films and bulk glasses of oxides and oxynitrides, this method's mean error, and its root-mean-square error in a change, were: density 1% low and 5% (45 cases); Young's modulus 18% low and 21% (29 cases); index 1% high and 3% (34 cases); dielectric constant κ 3% low and 37% (76 cases); Tauc gap 13% low and 23% (31 cases, and 1 with no value). Over amorphous materials of all sorts, they were 1% high and 2% for 50 bond lengths, and 1% high and 13% for 53 coordination numbers. No formation energy or thermal conductivity was compared.", "properties": {"density": {"bar": "met", "least_change_taken_as_resolved": "12%"}, "Young's modulus": {"bar": "missed, with an error in a change of 21% (23% among films), against a bar of 11% and 64% for predicting no change", "least_change_taken_as_resolved": "26%"}, "refractive index": {"bar": "missed, with an error in a change of 4.1% among films, against a bar of 3.5% and 19% for predicting no change", "least_change_taken_as_resolved": "7%"}, "dielectric constant κ": {"bar": "missed, with an error in a change of 37% (45% among films), against a bar of 15% and 90% for predicting no change", "least_change_taken_as_resolved": "57%"}, "Tauc gap": {"bar": "missed, with an error in a change of 23%, against a bar of 9% and 39% for predicting no change", "least_change_taken_as_resolved": "26%"}, "mean bond length": {"bar": "missed, with an error in a change of 2.7% among films, against a bar of 2% and 22% for predicting no change", "least_change_taken_as_resolved": "4%"}, "mean coordination number": {"bar": "missed, with an error in a change of 13% (15% among films), against a bar of 10% and 69% for predicting no change", "least_change_taken_as_resolved": "17%"}}}, "atoms_in_the_cell": {"Al": 12, "Nb": 4, "O": 68, "Te": 20}, "density_g_per_cm3": 4.67, "youngs_modulus_gpa": 54.194, "mean_coordination": 4.167, "mean_bond_length_angstrom": 1.879, "formation_energy_ev_per_atom": -1.95, "bulk_modulus_gpa": 36.103, "shear_modulus_gpa": 21.681, "failures": [], "structure_from_the_learned_potential": {"cubic_cell_side_angstrom": 11.467, "positions_angstrom": {"Al": [[0.687, 6.123, 3.25], [3.053, 3.844, 3.172], [4.478, 7.605, 5.134], [6.805, 11.269, 8.693], [9.702, 5.713, 7.295], [9.141, 4.648, 0.283], [7.96, 4.294, 5.43], [6.279, 8.009, 7.735], [4.385, 10.009, 8.248], [7.8, 7.44, 5.533], [3.834, 1.14, 9.547], [9.702, 8.101, 11.214]], "Nb": [[7.946, 1.342, 5.782], [0.681, 4.217, 5.5], [3.926, 10.84, 1.173], [1.377, 7.412, 6.614]], "O": [[7.006, 0.365, 6.956], [11.209, 2.516, 8.568], [4.513, 9.379, 4.082], [4.048, 4.624, 1.98], [10.201, 0.849, 10.649], [8.84, 8.882, 5.237], [5.063, 7.762, 10.622], [9.887, 9.259, 1.122], [6.426, 7.307, 1.465], [5.042, 5.165, 10.905], [2.301, 2.374, 2.525], [4.117, 5.834, 6.011], [7.635, 3.092, 6.645], [8.955, 0.144, 4.559], [6.044, 6.386, 8.561], [3.251, 9.092, 0.919], [2.667, 10.308, 8.849], [6.075, 7.822, 5.968], [4.028, 3.242, 4.518], [5.795, 10.225, 1.029], [2.046, 7.276, 2.631], [0.744, 9.195, 7.155], [7.445, 1.009, 1.711], [10.712, 4.98, 3.875], [8.676, 11.01, 8.832], [10.763, 4.471, 6.685], [10.506, 3.61, 11.276], [2.481, 6.501, 11.36], [4.979, 0.228, 8.65], [8.803, 3.133, 4.404], [2.364, 1.403, 8.487], [8.925, 5.04, 8.712], [7.617, 6.98, 3.808], [2.685, 0.388, 4.765], [7.866, 8.527, 11.015], [8.444, 2.166, 9.12], [3.653, 0.305, 11.132], [4.73, 0.652, 2.589], [0.224, 2.641, 4.626], [10.634, 7.199, 7.316], [2.251, 11.19, 2.113], [9.644, 6.295, 11.443], [10.977, 7.464, 2.923], [2.842, 7.978, 5.66], [6.619, 1.419, 4.411], [6.204, 9.619, 8.423], [6.745, 0.298, 10.449], [8.097, 7.865, 7.502], [9.715, 1.127, 6.79], [0.544, 5.279, 1.538], [4.838, 6.787, 3.592], [4.301, 8.157, 8.103], [1.815, 4.788, 3.873], [3.857, 10.327, 6.57], [8.508, 5.827, 5.995], [11.414, 11.18, 8.635], [5.335, 2.488, 0.615], [0.67, 6.318, 5.238], [8.788, 4.337, 1.979], [4.114, 2.87, 9.689], [0.174, 7.858, 0.116], [10.792, 10.103, 3.503], [7.723, 4.103, 10.916], [1.879, 6.408, 7.995], [10.099, 8.507, 9.562], [1.924, 3.496, 6.786], [1.401, 2.243, 10.779], [6.331, 4.625, 4.837]], "Te": [[6.376, 5.939, 2.901], [9.93, 0.978, 8.648], [10.096, 3.429, 3.059], [3.987, 3.716, 0.061], [4.812, 4.137, 5.97], [4.523, 11.017, 4.961], [7.516, 3.839, 9.058], [0.541, 6.018, 11.29], [8.911, 9.957, 3.696], [3.485, 7.209, 1.447], [1.554, 3.109, 8.724], [1.519, 10.94, 7.491], [11.306, 1.968, 0.241], [7.458, 10.921, 0.446], [1.473, 0.921, 3.391], [4.219, 6.582, 9.226], [0.111, 8.962, 1.996], [6.037, 2.061, 2.522], [9.769, 8.89, 7.791], [6.789, 6.961, 11.083]]}}, "structure_relaxed_by_dft": {"cubic_cell_side_angstrom": 11.552, "positions_angstrom": {"Al": [[0.692, 6.202, 3.285], [3.075, 3.911, 3.134], [4.507, 7.749, 5.208], [6.93, 11.438, 8.811], [9.814, 5.608, 7.345], [9.215, 4.596, 0.086], [7.88, 4.309, 5.475], [6.322, 8.157, 7.82], [4.451, 10.198, 8.362], [7.836, 7.411, 5.65], [4.09, 1.305, 9.682], [9.729, 8.083, 11.304]], "Nb": [[7.955, 1.237, 5.864], [0.844, 4.246, 5.494], [3.945, 11.017, 1.208], [1.403, 7.517, 6.653]], "O": [[6.965, 0.225, 6.94], [0.343, 2.152, 7.664], [4.578, 9.536, 4.256], [4.011, 4.759, 1.939], [10.219, 0.729, 11.287], [8.947, 8.8, 5.3], [5.139, 7.872, 10.746], [9.886, 9.207, 1.164], [6.451, 7.259, 1.528], [5.06, 5.331, 11.057], [2.364, 2.406, 2.554], [4.097, 6.006, 6.037], [7.595, 3.021, 6.597], [8.929, 11.533, 4.617], [6.031, 6.536, 8.653], [3.258, 9.23, 0.957], [2.691, 10.409, 8.977], [6.118, 7.897, 6.055], [4.097, 3.39, 4.466], [5.788, 10.294, 1.169], [2.027, 7.393, 2.634], [0.743, 9.283, 7.212], [7.467, 1.009, 1.725], [10.825, 4.996, 3.897], [8.758, 11.053, 8.878], [11.048, 4.543, 6.717], [10.61, 3.566, 11.315], [2.457, 6.653, 11.486], [5.118, 0.278, 8.794], [8.741, 3.296, 4.302], [2.819, 1.599, 8.452], [9.058, 4.639, 8.621], [7.611, 6.957, 3.913], [2.625, 0.424, 4.825], [7.896, 8.481, 11.2], [7.855, 1.908, 9.041], [3.749, 0.458, 11.258], [4.758, 0.732, 2.598], [0.541, 2.596, 4.653], [10.666, 7.174, 7.44], [2.328, 11.337, 2.188], [9.763, 6.251, 11.388], [11.052, 7.528, 2.961], [2.866, 8.145, 5.743], [6.667, 1.322, 4.405], [6.267, 9.751, 8.509], [6.806, 0.079, 10.639], [8.127, 7.895, 7.582], [9.638, 1.044, 6.846], [0.521, 5.359, 1.548], [4.839, 6.945, 3.635], [4.321, 8.328, 8.221], [1.843, 4.872, 3.836], [3.909, 10.517, 6.69], [8.563, 5.788, 6.095], [11.446, 11.155, 8.78], [5.418, 2.652, 0.777], [0.746, 6.395, 5.253], [8.872, 4.484, 1.839], [4.587, 2.969, 9.891], [0.103, 7.886, 0.129], [10.788, 10.118, 3.51], [7.774, 4.031, 10.859], [1.948, 6.584, 8.061], [10.078, 8.525, 9.653], [2.347, 3.865, 6.61], [1.165, 2.067, 10.398], [6.257, 4.788, 5.002]], "Te": [[6.316, 5.961, 3.033], [9.948, 0.988, 8.738], [10.048, 3.583, 2.99], [4.107, 3.799, 0.062], [4.622, 4.251, 6.05], [4.481, 11.201, 5.071], [7.414, 3.734, 9.027], [0.532, 6.071, 11.384], [8.925, 9.89, 3.778], [3.464, 7.359, 1.455], [1.621, 3.037, 8.595], [1.463, 11.025, 7.693], [11.478, 1.948, 0.25], [7.487, 10.913, 0.596], [1.453, 1.025, 3.442], [4.245, 6.775, 9.321], [0.03, 9.026, 2.006], [6.134, 2.056, 2.623], [9.812, 8.876, 7.882], [6.784, 6.949, 11.237]]}}, "run_times": ["melt and quench on the learned potential PET-MAD-S 1.6 (with VASP's single points, to correct its pressure), 6 runs (101 to 104 atoms): 7,032 to 11,407 s each on 4 vCPUs (AMD EPYC).", "r²SCAN+rVV10 relaxation in VASP, 6 runs (101 to 104 atoms): 353 to 2,153 s each on 16 vCPUs (AMD EPYC, Intel Xeon).", "r²SCAN response to a field in VASP, 4 runs (101 to 104 atoms): 1,517 to 3,493 s each on 16 vCPUs (AMD EPYC).", "r²SCAN+rVV10 force constants in VASP, 4 runs (101 to 104 atoms): 513 to 910 s each on 16 vCPUs (AMD EPYC, Intel Xeon).", "r²SCAN+rVV10 elastic constants in VASP, 6 runs (101 to 104 atoms): 736 to 1,572 s each on 16 vCPUs (AMD EPYC, Intel Xeon).", "HSE06 levels in VASP, 4 runs (101 to 104 atoms): 252 to 406 s each on 16 vCPUs (AMD EPYC, Intel Xeon).", "r²SCAN optical spectrum in VASP, 4 runs (101 to 104 atoms): 604 to 1,037 s each on 16 vCPUs (AMD EPYC)."]}